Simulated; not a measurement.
{"formula": "C7H8N2O8", "space_group": "P-1", "property": "refractive index and optical absorption", "method": {"name": "r²SCAN+rVV10 by independent particles, moved to HSE06's gap, without excitons, local fields, phonons or spin–orbit coupling", "program": "dft", "known_error": "In our tests on three crystals of molecules or rare-gas atoms the refractive index was 6 to 9% too high, partly because their relaxed cells are denser than the measured ones."}, "notes": ["Local fields, which are strong in a molecule or a molecular ion, would lower the index most along its bonds, and can halve the birefringence, though they hardly changed a carbonate's.", "The onsets rest on HSE06's gap, which is too narrow in such crystals, and leave out excitons, which lower a real edge and so take back much of that error, or reverse it. In our two tests, that gap lay 0.3 and 0.4 eV above the measured edge of absorption.", "Coordinates of k are in the reciprocal axes of the conventional cell.", "The remaining notes are on the crystal's structure and ground state.", "In a crystal of molecules, the gap in r²SCAN+rVV10 was typically 35 to 45% narrower than by G₀W₀ in our tests."], "structure": {"cell": {"a": 5.095, "b": 6.6, "c": 13.598, "alpha": 93.45, "beta": 91.92, "gamma": 103.39}, "sites": [["C", "2i", 0.0543, 0.2499, 0.4093], ["C", "2i", 0.0838, 0.6201, 0.1131], ["C", "2i", 0.1185, 0.2564, 0.3019], ["C", "2i", 0.1506, 0.4453, 0.1663], ["C", "2i", 0.2777, 0.1327, 0.2582], ["C", "2i", 0.3235, 0.3315, 0.1255], ["C", "2i", 0.3382, 0.9504, 0.3076], ["H", "2i", 0.1514, 0.1846, 0.8853], ["H", "2i", 0.2005, 0.9106, 0.9746], ["H", "2i", 0.2242, 0.8268, 0.5017], ["H", "2i", 0.2031, 0.4566, 0.6957], ["H", "2i", 0.3094, 0.3934, 0.5933], ["H", "2i", 0.3774, 0.9628, 0.8836], ["H", "2i", 0.414, 0.3662, 0.0557], ["H", "2i", 0.4332, 0.2602, 0.7011], ["O", "2i", 0.1126, 0.3098, 0.8495], ["O", "2i", 0.2005, 0.824, 0.5739], ["O", "2i", 0.21, 0.6863, 0.0421], ["O", "2i", 0.235, 0.3241, 0.4707], ["O", "2i", 0.2283, -0.0003, 0.9194], ["O", "2i", 0.2238, 0.8936, 0.3828], ["O", "2i", 0.3594, 0.4224, 0.6638], ["O", "2i", 0.4912, 0.1329, 0.7381], ["N", "2i", 0.0482, 0.407, 0.2541], ["N", "2i", 0.3795, 0.1729, 0.1707]], "relaxed_in": "r²SCAN+rVV10", "starting_structure": "a measured one from the Crystallography Open Database"}, "values": {"refractive_index_at_long_wavelengths": 1.71, "electronic_permittivity": 2.94, "refractive_index_at_589_nm": 1.75, "refractive_index_at_589_nm_by_polarisation": {"at 53° from a": 1.52, "at 38° from a": 1.81, "at 36° from c": 1.91}, "birefringence_at_long_wavelengths": 0.349, "birefringence_at_589_nm": 0.391, "abbe_number": 26, "onset_of_direct_absorption_at_1_per_μm_eV": 4.24, "onset_above_band_gap_eV": 0.22, "onset_of_direct_absorption_at_10_per_μm_eV": 4.46, "direct_absorption_at_589_nm_per_μm": 0, "efficiency_of_an_ideal_solar_cell_0.5_μm_thick_by_direct_absorption_percent": 0.0}, "ground_state": {"method": "r²SCAN+rVV10", "program": "dft", "energy_above_hull_meV_per_atom": 161, "magnetic_order": "none"}, "notes_on_the_results": {"notes": ["Every transition is moved up by 1.21 eV, which makes the least direct gap 4.03 eV, as in HSE06. That is also its band gap, to within 0.02 eV.", "The transition across r²SCAN+rVV10's least direct gap, at the zone-boundary point k = (0, 0, 0.5), is forbidden or nearly so: its Kane energy 2|p|²/m is under 0.01 eV. The first transition at that point whose mean Kane energy is 1 eV or more lies 1.51 eV higher.", "Some polarisation reaches 1 per μm at 4.16 eV, and each has done so by 4.85 eV. But they don't all reach it at once until 5.02 eV.", "Up to 11 eV, the mean ε₂, smoothed by 0.1 eV, has peaks of 1.8 at 4.6 eV, 3.1 at 5.6 eV, 1.9 at 7.0 eV and 2.4 at 7.8 eV.", "The remaining notes are on the crystal's structure and ground state.", "Its volume ends 6% smaller than in the measured structure from which it began. The calculation leaves out thermal and zero-point expansion."]}, "run_times": {"this_property": ["HSE06 single point with band energies (50 atoms, 30 k-points, bands at 7 k-points): 37 s on 32 vCPUs (AMD EPYC).", "r²SCAN+rVV10 single point with independent-particle optics (50 atoms, 40 k-points, 20-point k-mesh for the optics, 207 bands, k·p interpolation between the k-points): 39 s on 16 vCPUs (AMD EPYC).", "r²SCAN+rVV10 single point with independent-particle optics (50 atoms, 40 k-points, 1 k-point for the optics, 68 empty bands): 24 s on 16 vCPUs (AMD EPYC).", "Together these used 37 vCPU-minutes."]}}